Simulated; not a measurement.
{"property": "XPS core-level shifts at a defect", "host": "Hf₀.₅Zr₀.₅O₂ in hafnia's polar orthorhombic form, with Hf and Zr in alternate (001) planes", "formula": "HfZrO4", "space_group": "Pc", "defect": "La on a site of Hf next to N on a site of O", "symbol": "La_Hf–N_O(+2)", "charge": 2, "series": ["Core-level shifts of N in Hf₀.₅Zr₀.₅O₂ in hafnia's polar orthorhombic form, with Hf and Zr in alternate (001) planes", "Core-level shifts of the host's atoms around a guest on a site of Hf next to N on a site of O in Hf₀.₅Zr₀.₅O₂ in hafnia's polar orthorhombic form, with Hf and Zr in alternate (001) planes"], "method": "Every value is calculated by DFT, and not measured, in the plane-wave PAW program VASP 6.6.1. The cell has 144 sites, on a lattice from r²SCAN in our DFT code, with one mean-value k-point, a cutoff of 410 eV and the PAW files Hf_sv_GW, La, N, O and Zr_sv. The start is the lowest state of this charge in an earlier search of many sites, shapes and spins, in r²SCAN and HSE06. Its relaxation is in the meta-GGA r²SCAN, as a closed shell. That state's bonds, charges and core levels are used to choose at most three atoms, within 5.5 Å of the defect. On that structure, r²SCAN, the screened hybrid HSE06 and the GGA PBEsol give each one's binding energy as the difference of two total energies (ΔSCF), without and with a whole core hole. Its electron leaves the cell, the valence electrons relax, and the atoms and the other core electrons are held. The hole has no spin, and there is no spin–orbit coupling. Such an energy holds a constant of the PAW file, so only its shift is given, from a reference in the same supercell. Our own code aligns each cell with the perfect one by its far atoms' core levels, and takes out the potential of a charged defect's images, as Kumagai and Oba's point charges (Phys. Rev. B 89, 195205) in the crystal's calculated static permittivity. Bader charges are from critic2, with the smooth valence density summed in the whole density's basins, so they can differ from all-electron ones. The warm-ups start from neutral atoms' density, which in a charged cell draws a harmless warning from VASP's mixer (BRMIX).", "definitions": "A positive shift is to a higher binding energy. It's that between two peaks of one sample, with one Fermi level, in the limit of few defects. A defect that moves the Fermi level also moves all the peaks together, which isn't counted. A charged defect's own potential is counted, with no screening by free carriers or by a nearby defect of the other sign. The initial-state part is from the Kohn–Sham core level in the ground state, and the screening part is the rest, which is negative where the electrons screen the hole better than at the reference. The final state is the one that an SCF with a closed shell reached, and there are no satellites, widths or intensities. Few atoms lie beside a dilute defect, so a shift doesn't show that its peak could be seen. A small v is a vacancy.", "lab_check": "This method missed its lab check, whose mark was a mean miss of 25%. On 36 shifts of a host's atom with one or two known bonds changed, r²SCAN's mean miss was 0.63 eV, or 56% of the measured shifts' mean size (59% in HSE06 and 52% in PBEsol). Of the 34 that were measured at 0.3 eV or more, it gave 33 the right sign and 1 almost no shift, but it gave the smaller shift of Si–H in silicon the wrong sign. All are lines of O, C, Si, Ge or As, so no metal's line was checked, and none was measured at a lone defect in a bulk crystal. They are of the same bond at a surface, at an interface or in a film, where its strain, screening and charge differ. Our shift was too large in 13 of the 14 where our defect was charged (mostly O–H), and too small in 15 of the 22 where it was neutral. On 6 shifts between two forms of a guest, mostly in heavily doped or implanted samples, r²SCAN's mean miss was 2.55 eV (89%), with every sign right. Most of that miss is from two shifts in SiO₂ between forms of opposite charge, which it made about 2.5 times too large.", "known_error": "In our tests in r²SCAN, a cell about twice as large moved 35 shifts at 16 charged defects by a mean 0.02 eV (1.5% of their mean size) and at most 0.08, and 12 shifts at 6 neutral ones by a mean 0.04 eV (6%) and at most 0.15, at a deep defect in silicon. A cutoff of 600 eV with harder PAW files for the light elements moved 20 shifts by a mean 0.01 eV (0.7%). Like atoms' core levels in the perfect cells differ by up to 0.04 eV, and mostly by under 0.01, so a shift of under 0.1 eV means little. Searching 61 defects again, with three times the random moves, found a lower state at 7 of their 183 stable charges (4%).", "notes": ["La's own line isn't given, as charge that falls into its 4f shell splits that line.", "In our tests on a few gas molecules, this PAW file for Hf, with its frozen core, made Hf 4f shifts from the HfO₂ molecule's line about 0.3 eV (19%) larger than all-electron ΔSCF's in PySCF."], "lines": [{"line": "N 1s", "atom": "N1", "which": "the defect's own N", "neighbours_in_r²SCAN": "2 O at 1.44 to 1.45 Å, 1 Hf at 2.13 Å, 1 Zr at 2.24 Å and 1 La at 2.77 Å", "Bader_charge_in_r²SCAN_e": -0.24, "against": "the line of N_O(-1) in the same crystal", "shift_eV": {"r²SCAN": 6.19, "HSE06": 6.3, "PBEsol": 5.94}, "agreement_between_methods": "The three methods agree on the sign. They span 0.36 eV, or 6% of their mean size.", "parts_in_r²SCAN_eV": {"initial_state": 5.53, "screening": 0.66}, "alignment_and_images_included_in_r²SCAN_eV": 0.49, "reference_sites_in_r²SCAN": [{"neighbours": "2 Hf at 2.09 to 2.18 Å, 2 Zr at 2.10 to 2.17 Å and 4 O at 2.57 to 2.69 Å", "Bader_charge_e": -1.66}]}, {"line": "O 1s", "atom": "O14", "which": "the O whose bonds the defect changes most, or one of several such, which is on or near a site of its own, 2.5 Å from the nearest part of the defect", "neighbours_in_r²SCAN": "1 Hf at 2.08 Å, 2 Zr at 2.12 to 2.22 Å, 1 La at 2.48 Å and 1 N at 2.66 Å", "Bader_charge_in_r²SCAN_e": -1.33, "against": "the line of O on the same kind of site in the perfect crystal", "shift_eV": {"r²SCAN": 0.31, "HSE06": 0.33, "PBEsol": 0.3}, "shift_from_the_mean_line_of_all_its_sites_eV": {"r²SCAN": 0.53, "HSE06": 0.57, "PBEsol": 0.53}, "agreement_between_methods": "The three methods agree on the sign. They span 0.03 eV, or 10% of their mean size.", "parts_in_r²SCAN_eV": {"initial_state": 0.32, "screening": -0.01}, "alignment_and_images_included_in_r²SCAN_eV": 0.36, "reference_sites_in_r²SCAN": [{"share": 0.25, "neighbours": "2 Hf at 2.12 to 2.24 Å and 2 Zr at 2.15 to 2.26 Å", "Bader_charge_e": -1.34, "shift_from_the_mean_eV": 0.21}, {"is_this_atom's": true, "share": 0.25, "neighbours": "2 Hf at 2.13 to 2.25 Å and 2 Zr at 2.13 to 2.26 Å", "Bader_charge_e": -1.34, "shift_from_the_mean_eV": 0.23}, {"share": 0.25, "neighbours": "2 Hf at 2.04 to 2.13 Å and 1 Zr at 2.17 Å", "Bader_charge_e": -1.32, "shift_from_the_mean_eV": -0.22}, {"share": 0.25, "neighbours": "2 Zr at 2.04 to 2.16 Å and 1 Hf at 2.13 Å", "Bader_charge_e": -1.32, "shift_from_the_mean_eV": -0.22}]}, {"line": "Hf 4f", "atom": "Hf5", "which": "the Hf whose bonds the defect changes most, or one of several such, which is on or near a site of its own, 2.1 Å from the nearest part of the defect", "neighbours_in_r²SCAN": "7 O at 1.96 to 2.80 Å and 1 N at 2.13 Å", "Bader_charge_in_r²SCAN_e": 2.56, "against": "the line of Hf in the perfect crystal", "shift_eV": {"r²SCAN": 0.01, "HSE06": 0.04, "PBEsol": 0.01}, "agreement_between_methods": "The three methods agree that it's within 0.1 eV of zero. They span 0.03 eV.", "parts_in_r²SCAN_eV": {"initial_state": 0.07, "screening": -0.06}, "alignment_and_images_included_in_r²SCAN_eV": 0.35, "reference_sites_in_r²SCAN": [{"neighbours": "7 O at 2.04 to 2.25 Å", "Bader_charge_e": 2.66}]}], "structure_in_r²SCAN": {"shape": "One N lies between the sites, with 2 O at 1.44 to 1.45 Å, 1 Hf at 2.13 Å, 1 Zr at 2.24 Å and 1 La at 2.77 Å. One La lies on a 7-fold site of Hf, with 7 O at 2.26 to 2.74 Å and 1 N at 2.77 Å. A 4-fold site of O is empty, 1.59 Å from the N and 1.86 Å from the La. Those two atoms are 2.77 Å apart. Of the host's other atoms, these have drawn together: Zr–O from 3.23 to 2.39 Å. The empty site of O is of kind 1 of 4, which has 2 Hf at 2.12 to 2.24 Å and 2 Zr at 2.15 to 2.26 Å in the perfect crystal.", "largest_force_eV_per_Å": 0.03, "triplet_above_the_closed_shell_at_this_structure_and_k_point_eV": 3.87, "nearest_and_most_shifted_atoms": {"columns": "atom, x, y and z (Å from the defect's middle), Bader charge (e), and initial-state shift (eV; Hf 4f, N 1s, O 1s and Zr 3d) from its own site in the perfect crystal, or for one of the defect's own atoms from its reference", "rows": ["N1 -0.226 -1.344 0.136 -0.24 +5.53", "La2 0.705 1.156 -0.601 +2.16 –", "O3 -1.081 -2.083 1.035 -0.93 +2.41", "O4 -0.040 -2.192 -1.021 -0.88 +2.46", "Hf5 -2.088 -1.219 -0.892 +2.56 +0.07", "Zr6 0.927 -1.443 2.055 +2.62 +0.10", "O7 -0.090 2.968 -1.690 -1.30 -0.02", "O8 -0.599 0.111 2.747 -1.37 +0.46", "O9 1.520 2.199 1.322 -1.30 +0.03", "O10 2.639 2.252 -1.574 -1.30 +0.10", "O11 1.987 -0.315 -2.060 -1.34 +0.04", "O12 2.277 -0.259 0.632 -1.33 -0.05", "O13 -2.940 -0.044 0.515 -1.34 +0.44", "O14 -0.873 -0.042 -2.097 -1.33 +0.32", "Zr15 -2.121 1.338 1.936 +2.64 +0.20", "O16 1.460 -3.069 1.018 -1.28 +0.25", "O17 -1.065 2.678 0.827 -1.35 +0.57", "O18 -2.654 -2.945 -1.634 -1.30 +0.47", "Zr19 -2.076 -3.930 1.736 +2.68 +0.67", "O20 -3.689 -2.741 0.834 -1.34 +0.51", "O21 -2.676 2.235 3.671 -1.31 +0.59", "O22 2.481 -2.694 3.373 -1.35 +0.61"]}, "references": {"N_O(-1)": "One N lies on a 4-fold site of O, with 2 Hf at 2.09 to 2.18 Å, 2 Zr at 2.10 to 2.17 Å and 4 O at 2.57 to 2.69 Å. The site of O that holds N is of kind 1 of 4, which has 2 Hf at 2.12 to 2.24 Å and 2 Zr at 2.15 to 2.26 Å in the perfect crystal."}, "primitive_cell_Å": ["0.0000 5.0511 0.0000", "-0.0077 0.0000 5.0781", "5.2654 0.0000 -0.0080"], "supercell_matrix": [[-2, 1, -1], [1, -2, -1], [-1, -2, 1]], "nearest_image_Å": 12.5}, "run_times": ["r²SCAN relaxation in VASP, with core levels and a triplet's single point, 2 runs (144 atoms): 1,362 to 1,624 s each on 16 vCPUs (AMD EPYC, Intel Xeon).", "r²SCAN relaxation of the perfect cell in VASP, with core levels (144 atoms): 748 s on 16 vCPUs (AMD EPYC).", "r²SCAN single point in VASP, and its Bader charges in critic2, 3 runs (144 atoms): 243 to 324 s each on 16 vCPUs (AMD EPYC).", "r²SCAN single points without a core hole and with each, in VASP, from a semilocal warm-up, 4 runs (144 atoms): 438 to 1,246 s each on 16 vCPUs (AMD EPYC, Intel Xeon).", "HSE06 single point without a core hole, in VASP, from a semilocal warm-up, 3 runs (144 atoms): 1,276 to 1,847 s each on 16 vCPUs (AMD EPYC).", "HSE06 single point with a core hole, in VASP, from a semilocal warm-up, 9 runs (144 atoms): 953 to 1,904 s each on 16 vCPUs (AMD EPYC, Intel Xeon).", "PBEsol single points without a core hole and with each, in VASP, from a semilocal warm-up, 4 runs (144 atoms): 208 to 744 s each on 16 vCPUs (AMD EPYC, Intel Xeon).", "PBEsol single point without a core hole, in VASP, from a semilocal warm-up (144 atoms): 122 s on 16 vCPUs (AMD EPYC)."]}